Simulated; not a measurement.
{"step": "Cu(CF3C(O)CC(CF3)O)(vtms)* → Cu(vtms)* + CF3C(O)CC(CF3)O*", "abbreviations": {"vtms": "vinyltrimethylsilane, SiC5H12"}, "face": "η₂-CuAl(001)", "about": "Part of a network of reactions for the thermal atomic layer deposition of CuAl on itself. The slab was cut from the crystal at rev-vdW-DF2's lattice (a = 12.064, b = 4.085, c = 6.914 Å), and is 11.3 Å thick, with its lowest 70% of atoms held and Al and Cu outermost. That cell is monoclinic, with β = 124.9°. In rev-vdW-DF2 it had the lowest surface energy of 43 endings of 6 low-index faces that aren't polar, each in its smallest cell, at chemical potentials midway between those of the film's equilibria with its two neighbouring solids. In rev-vdW-DF2's tests of this slab with Cl, CO and an adatom, a finer k-mesh than the energies' moved an energy of adsorption by up to 0.02 eV (1.6%), a wider cell (where the site was the same) by 0.01 eV (1.1%), and more held layers by 0.05 eV (3.6%), where the percentages are of those energies' mean size. The film is taken to be this form of the crystal, though it may grow in another, or be amorphous.", "method": "Plane-wave PAW DFT in our DFT code. rev-vdW-DF2 made the structures and vibrations, from starts that learned potentials proposed, and r²SCAN+rVV10, optB88-vdW and RPBE are single points on those structures. optB88-vdW is close kin to rev-vdW-DF2, so their agreement shows little, and RPBE has no dispersion, so it binds large fragments too weakly. A star marks what is adsorbed. Each fragment is alone in its cell on a clean face, where a film that grows is crowded and rough. Energies are electronic, with no zero-point energy unless they say so. The slab is Al72Cu66, with its lowest 96 atoms held, in a cell of 1.48 nm² by 30 Å, with a dipole correction. Its k-mesh is 2×2 shifted for structures and 3×3 shifted for energies, which are extrapolated from a Gaussian smearing of 0.2 eV. Each energy had a search for lower electronic states. rev-vdW-DF2's also tested for a magnet, and the other methods have spin only where it found one. Wavenumbers are with the slab held still, so by the reduced mass the stretch of a bond to one of its atoms is too low, by up to about half where that atom is much the lighter. Reactants and products are each at their lowest found, and apart, from runs that aren't among those timed here. Atoms count as bonded within 1.22 times the sum of their covalent radii plus 0.1 Å, and hollows of different stacking aren't told apart.", "search": "The learned potential PET-MAD began 32 scans, and refined the lowest, which it also tried at 24 other places. Another learned potential climbed from 32 copies of the lowest tops. DFT tried 4 of the lowest paths, and a lower one may exist. Moves between sites and conformers are taken to be faster than the step. One calculator jumped between all these structures, which is the likely cause of any warning on its trajectory's energy.", "known_errors": ["Against 15 barriers of small molecules on Ru, Rh, Ir and NiAl, derived from measurements (three are those of functionals that match molecular beams, one of them RPBE), the mean absolute error was 0.41 eV (46% of the mean size) in rev-vdW-DF2, 0.50 (55%) in r²SCAN+rVV10, 0.35 (39%) in optB88-vdW and 0.16 (18%) in RPBE. On average rev-vdW-DF2 put the 7 from the gas 0.56 eV (77%) too low, the 5 splittings on the surface 0.29 eV (31%) too low and the 3 recombinations 0.28 eV (22%) too high. In rev-vdW-DF2, 29 differences between them of over 0.2 eV (0.87 on average) were 58% off, and 86% had the right sign. So rev-vdW-DF2 missed our pass mark (0.2 eV and 25%, with differences under 50% off and 85% right in sign). RPBE met it. Trends between faces are barely tested. No measured case had a halogen, a precursor or a large ligand, or was on Mo or a silicide.", "In all 26 whole reactions that were checked against tabulated enthalpies (of metal halides, carbonyls and RuO₄), all four methods put the way from the gaseous precursor to the film too far uphill, by a mean 1.6 to 1.9 eV a molecule (47% to 57% of the mean size). Their spread doesn't show this error, and how it's shared among the steps is unknown.", "A random 162 steps were searched again on PET-MAD alone, about three times as hard and from another seed. In rev-vdW-DF2 its top was over 0.1 eV lower (about 14% of a typical barrier) in 24, and that much higher in 11. Only 10 of the lower ones were converged saddles that lead to the products, and those were at most 0.5 eV lower.", "As a test of the program alone, VASP made r²SCAN+rVV10 single points on the same structures for 1099 steps of smaller fragments without spin. Its barriers differed from our DFT code's by a mean 0.004 eV (0.6% of their mean size), and by at most 0.03."], "outcome": "The top is a saddle that was converged on DFT's forces, with a negative curvature along its mode. DFT relaxations from its two sides gave the structures before and after it. Those could stop at 0.05 eV/Å, so either may be a shelf and no true minimum.", "top_above_the_reactants_eV": {"rev-vdW-DF2": 0.1, "r²SCAN+rVV10": 0.13, "optB88-vdW": 0.12, "RPBE": 0.16, "range": "0.06 eV, 47% of their mean size (0.03 eV without RPBE)"}, "reaction_energy_eV": {"rev-vdW-DF2": -0.77, "r²SCAN+rVV10": -0.73, "optB88-vdW": -0.74, "RPBE": -0.86, "range": "0.13 eV, 17% of their mean size (0.04 eV without RPBE)", "signs": "agree"}, "rates": {"about": "By transition-state theory, at kT/h over the highest in free energy of the top and the two sides, with no tunnelling, diffusion or count of equivalent paths. Where two fragments meet, a constant is per site, and is to be multiplied by both coverages. The adsorbate's atoms vibrate harmonically on a rigid slab, with imaginary modes and those under 50 cm⁻¹ raised to that, which understates the entropy of what is loosely bound.", "°C": [200, 300, 400], "forward": {"rev-vdW-DF2_zero_point_change_to_the_top_eV": -0.02, "rev-vdW-DF2_prefactor_over_the_top_at_300_°C_per_s": "4.0e+12", "log10_rate_constant_per_s": {"rev-vdW-DF2": [11.7, 11.9, 12.0], "r²SCAN+rVV10": [11.4, 11.6, 11.8], "optB88-vdW": [11.6, 11.8, 11.9], "RPBE": [11.0, 11.3, 11.5], "range": [0.7, 0.6, 0.5], "range_without_RPBE": [0.3, 0.3, 0.2]}}, "backward": {"rev-vdW-DF2_zero_point_change_to_the_top_eV": -0.02, "rev-vdW-DF2_prefactor_over_the_top_at_300_°C_per_s": "4.0e+12", "log10_rate_constant_per_s": {"rev-vdW-DF2": [3.6, 5.2, 6.3], "r²SCAN+rVV10": [3.7, 5.2, 6.4], "optB88-vdW": [3.7, 5.3, 6.4], "RPBE": [1.9, 3.8, 5.1], "range": [1.8, 1.5, 1.3], "range_without_RPBE": [0.1, 0.1, 0.1]}}}, "in_rev-vdW-DF2": {"apart": {"Cu(CF3C(O)CC(CF3)O)(vtms)*": "Cu to 3 Al and 2 Cu; C to 1 Al (×3); O to 1 Al", "Cu(vtms)*": "Cu to 3 Al and 2 Cu; C to 1 Al (×2)", "CF3C(O)CC(CF3)O*": "O to 1 Al (×2); C to 1 Al"}, "along_the_path": {"before": {"eV_against_the_top_on_the_structures_mesh": -0.09, "parting_Cu1–O20_Å": 2.1, "bonded": "Cu to 3 Al and 2 Cu; C to 1 Al (×3); O to 1 Al"}, "top": {"eV_against_the_top_on_the_structures_mesh": 0.0, "parting_Cu1–O20_Å": 2.27, "bonded": "Cu to 3 Al and 2 Cu; C to 1 Al (×3); O to 1 Al"}, "after": {"eV_against_the_top_on_the_structures_mesh": -0.17, "parting_Cu1–O20_Å": 2.95, "bonded": "Cu to 3 Al and 2 Cu; C to 1 Al (×3); O to 1 Al (×2)"}}, "at_the_top": {"bonds_to_the_slab_Å": {"Cu1–Al(s)": [2.45, 2.46, 2.5], "Cu1–Cu(s)": [2.47, 2.54], "C2–Al(s)": [2.14], "C5–Al(s)": [2.32], "C22–Al(s)": [2.08], "O24–Al(s)": [1.81]}, "own_bonds_Å": {"Cu1–C2": 2.24, "Cu1–C5": 2.04, "C2–C5": 1.54, "C5–Si7": 1.91, "Si7–C8": 1.89, "Si7–C12": 1.88, "Si7–C16": 1.88, "O20–C21": 1.27, "C21–C22": 1.42, "C22–C23": 1.38, "C23–O24": 1.31, "C23–C25": 1.53, "C25–F26": 1.36, "C25–F27": 1.35, "C25–F28": 1.37, "C21–C29": 1.55, "C29–F30": 1.36, "C29–F31": 1.35, "C29–F32": 1.35}, "bader_charge_e": -2.97, "bader_charges_e": {"Cu1": -0.14, "C2": -0.6, "C5": -1.13, "Si7": 2.78, "C8": -0.7, "C12": -0.71, "C16": -0.72, "O20": -1.17, "C21": 0.83, "C22": -0.57, "C23": 0.72, "O24": -1.35, "C25": 1.73, "F26": -0.63, "F27": -0.62, "F28": -0.63, "C29": 1.76, "F30": -0.63, "F31": -0.63, "F32": -0.62}, "work_function_eV": {"clean": 4.1, "with_it": 4.55}, "d_band_centre_of_the_bonded_atoms_when_clean_eV": -3.66, "largest_move_of_a_slab_atom_Å": 0.51, "wavenumbers_cm-1": "51i 25 34 40 41 47 55 60 61 75 82 103 108 119 128 132 136 150 157 167 180 181 188 192 209 220 241 253 260 286 308 314 368 391 407 442 453 483 490 500 512 555 578 596 631 660 665 668 675 681 684 718 737 747 755 825 832 836 837 850 961 989 1017 1034 1054 1079 1111 1133 1152 1183 1226 1232 1236 1246 1266 1374 1395 1401 1403 1405 1413 1415 1420 1520 2826 2893 2922 2929 2943 2986 2990 2995 3009 3012 3013 3030", "structure_Å": "Cu1 0.00 0.00 1.13; C2 0.87 -1.76 2.21; H3 1.55 -2.63 2.30; H4 0.10 -1.87 2.99; C5 1.63 -0.43 2.29; H6 2.69 -0.64 2.04; Si7 1.70 0.58 3.90; C8 3.50 0.51 4.46; H9 3.65 1.07 5.40; H10 4.17 0.96 3.70; H11 3.83 -0.52 4.63; C12 0.58 -0.20 5.19; H13 -0.47 -0.23 4.86; H14 0.61 0.39 6.12; H15 0.90 -1.22 5.43; C16 1.23 2.38 3.63; H17 0.19 2.48 3.27; H18 1.89 2.85 2.88; H19 1.32 2.95 4.57; O20 -1.65 1.07 2.27; C21 -2.80 0.66 2.64; C22 -3.68 -0.19 1.93; C23 -4.38 -1.28 2.39; O24 -5.37 -1.90 1.80; C25 -3.89 -2.08 3.60; F26 -2.85 -1.50 4.24; F27 -4.88 -2.29 4.49; F28 -3.46 -3.31 3.19; C29 -3.34 1.45 3.86; F30 -3.64 2.71 3.47; F31 -4.46 0.91 4.39; F32 -2.41 1.53 4.84; Cu(s) 0.05 -0.16 -1.33; Al(s) -1.44 1.56 -0.10; Al(s) 0.11 -2.36 0.30; Cu(s) -2.03 -0.90 -0.09; Al(s) 2.23 0.58 0.28; Al(s) -4.09 0.61 0.05; Al(s) -6.17 -2.20 0.21"}}, "notes": ["Whatever has over nine atoms other than H is in a wider cell than the rest. Each energy is taken against its own cell's clean slab."], "run_times": ["a search for a fragment's poses with the learned potential PET-MAD (170 atoms): 3,724 s on 16 vCPUs (Intel Xeon).", "a search for a step's saddles with the learned potential PET-MAD (170 atoms): 3,712 s on 16 vCPUs (Intel Xeon).", "rev-vdW-DF2 search for a saddle and its ends in our DFT code, with the learned potential PET-MAD choosing the steps, 2 runs (170 atoms): 1,659 to 4,462 s each on 16 vCPUs (AMD EPYC, Intel Xeon).", "rev-vdW-DF2 relaxation of a slab in our DFT code (138 atoms): 83 s on 16 vCPUs (AMD EPYC).", "rev-vdW-DF2 single point on a slab in our DFT code, with a search for lower electronic states, 2 runs (138 atoms): 58 to 892 s each on 16 vCPUs (AMD EPYC, Intel Xeon).", "r²SCAN+rVV10 single point on a slab in our DFT code, with a search for lower electronic states, 2 runs (138 to 170 atoms): 311 to 968 s each on 16 vCPUs (AMD EPYC, Intel Xeon).", "optB88-vdW single point on a slab in our DFT code, with a search for lower electronic states, 2 runs (138 to 170 atoms): 133 to 238 s each on 16 vCPUs (AMD EPYC, Intel Xeon).", "RPBE single point on a slab in our DFT code, with a search for lower electronic states, 2 runs (138 to 170 atoms): 166 to 193 s each on 16 vCPUs (Intel Xeon).", "searches for saddles and their ends with a learned potential, and not DFT (170 atoms): 48 s on one shared H100.", "a run of our DFT code that needed more memory (170 atoms): 1,432 s on 16 vCPUs (Intel Xeon).", "rev-vdW-DF2 single point on a slab in our DFT code, with a search for lower electronic states (170 atoms): 324 s on 32 vCPUs (AMD EPYC).", "rev-vdW-DF2 force constants of an adsorbate by finite differences in our DFT code, 6 runs (170 atoms): 975 to 3,388 s each on 16 vCPUs (AMD EPYC, Intel Xeon)."]}